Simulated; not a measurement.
{"series": "A metal's adatom takes a ligand from the terrace and desorbs (the element that it takes: O; the atoms of that element that it already has: 0; its other ligands, which are O atoms: 0; the atoms of that element on the cell's terrace: 1)", "what_changes": "the metal and its face", "about": "These values are gathered from the members' own records, and the series may have further members that aren't given here. A pair of members is compared in the methods that have both. The methods disagree on it if two put it in opposite orders, each by more than any stated margin, and it's otherwise too close to tell if one is within that margin. Signs are counted likewise. A percentage is null where the mean size is within the margin. Agreement between methods doesn't show that they're right.", "quantities": [{"quantity": "the barrier to the ligand's uptake, from the lowest earlier minimum, in eV", "methods_and_checks": [{"for": ["Ir on Ir(111)", "Mo on Mo(110)", "Pt on Pt(111)", "Re on Re(0001)", "Ru on Ru(0001)", "W on W(110)"], "about": "Plane-wave PAW DFT on slabs in the DFT code, with no zero-point terms. A learned potential proposed the structures, r²SCAN+rVV10 converged them, and any other method is a single point on those. This sort of step hasn't been checked against measurements. In a related check of 14 measured bonds of H, O, Cl and I atoms to metals, r²SCAN+rVV10 overbound by a mean 12% (28% in the four with a halogen), where RPBE erred by 5%. RPBE has no dispersion term, so can put a state that dispersion binds, as it does a large adsorbed molecule, far too high. The methods' agreement is therefore also counted without it. Each member's path starts from just one arrangement. So a difference of several tenths of an eV, or as much as a barrier itself, may only reflect the side from which the ligand comes, or a missed path."}, {"for": ["Rh on Rh(111)", "Ru on Ru(10-10)"], "about": "Plane-wave PAW DFT on slabs in the DFT code, with no zero-point terms. A learned potential proposed the structures, r²SCAN+rVV10 converged them, and any other method is a single point on those. This sort of step hasn't been checked against measurements. In a related check of 14 measured bonds of H, O, Cl and I atoms to metals, r²SCAN+rVV10 overbound by a mean 12% (28% in the four with a halogen), where RPBE erred by 5%. The methods' agreement is therefore also counted without them. Each member's path starts from just one arrangement. So a difference of several tenths of an eV, or as much as a barrier itself, may only reflect the side from which the ligand comes, or a missed path."}], "members": [{"member": "Ir on Ir(111)", "note": "Its own record lists a doubt. The barrier counts from before a move of 1.3 Å to the path's start, whose own saddle wasn't located. Its path ends 1.14 eV above the lowest adsorbed product found. ", "r²SCAN+rVV10": 0.66, "rev-vdW-DF2": 0.56, "RPBE": 0.56}, {"member": "Mo on Mo(110)", "note": "Its own record lists a doubt. One of its adsorbed product's ligands still sits in a hollow of the terrace. The barrier's saddle is that of the approach across the terrace, with the new bond's atoms still 3.5 Å apart.", "r²SCAN+rVV10": 0.71, "rev-vdW-DF2": 0.68}, {"member": "Pt on Pt(111)", "note": "Its own record lists a doubt. It counts from a form of the surface 0.18 eV below the prepared one. The barrier counts from before a move of 2.7 Å to the path's start, whose own saddle wasn't located. Its path ends 0.72 eV above the lowest adsorbed product found. ", "r²SCAN+rVV10": 0.78, "rev-vdW-DF2": 0.68, "RPBE": 0.68}, {"member": "Re on Re(0001)", "note": "Its own record lists a doubt.", "r²SCAN+rVV10": 1.43, "rev-vdW-DF2": 1.31, "RPBE": 1.21}, {"member": "Rh on Rh(111)", "note": "Its own record lists a doubt.", "r²SCAN+rVV10": 0.34, "rev-vdW-DF2": 0.35, "RPBE": 0.35}, {"member": "Ru on Ru(0001)", "note": "Its own record lists a doubt. It counts from a form of the surface 0.43 eV below the prepared one. The barrier counts from before a move of 2.4 Å to the path's start, whose own saddle wasn't located. ", "r²SCAN+rVV10": 0.85, "rev-vdW-DF2": 0.81, "RPBE": 0.76}, {"member": "Ru on Ru(10-10)", "note": "Its own record lists a doubt. Its saddle is very loose, or another motion's. The barrier's saddle is that of the approach across the terrace, with the new bond's atoms still 4.2 Å apart. The new bond forms over another saddle than the barrier's, which r²SCAN+rVV10 puts at +0.44 eV from the surface before the step.", "r²SCAN+rVV10": 0.49, "rev-vdW-DF2": 0.55, "RPBE": 0.48}, {"member": "W on W(110)", "note": "Its own record lists a doubt. The barrier's saddle is that of the approach across the terrace, with the new bond's atoms still 3.2 Å apart. Its path ends 0.18 eV above the lowest adsorbed product found.", "r²SCAN+rVV10": 0.95, "rev-vdW-DF2": 0.91, "RPBE": 0.91}]}, {"quantity": "the reaction energy of the ligand's uptake, to the lowest adsorbed product found, in eV", "methods_and_checks": [{"for": ["Ir on Ir(111)", "Mo on Mo(110)", "Pt on Pt(111)", "Re on Re(0001)", "Ru on Ru(0001)", "W on W(110)"], "about": "Plane-wave PAW DFT on slabs in the DFT code, with no zero-point terms. A learned potential proposed the structures, r²SCAN+rVV10 converged them, and any other method is a single point on those. This sort of step hasn't been checked against measurements. In a related check of 14 measured bonds of H, O, Cl and I atoms to metals, r²SCAN+rVV10 overbound by a mean 12% (28% in the four with a halogen), where RPBE erred by 5%. RPBE has no dispersion term, so can put a state that dispersion binds, as it does a large adsorbed molecule, far too high. The methods' agreement is therefore also counted without it."}, {"for": ["Rh on Rh(111)", "Ru on Ru(10-10)"], "about": "Plane-wave PAW DFT on slabs in the DFT code, with no zero-point terms. A learned potential proposed the structures, r²SCAN+rVV10 converged them, and any other method is a single point on those. This sort of step hasn't been checked against measurements. In a related check of 14 measured bonds of H, O, Cl and I atoms to metals, r²SCAN+rVV10 overbound by a mean 12% (28% in the four with a halogen), where RPBE erred by 5%. The methods' agreement is therefore also counted without them."}], "members": [{"member": "Ir on Ir(111)", "note": "Its own record lists a doubt.", "r²SCAN+rVV10": -1.18, "rev-vdW-DF2": -1.21, "RPBE": -1.5}, {"member": "Mo on Mo(110)", "note": "Its own record lists a doubt. One of its adsorbed product's ligands still sits in a hollow of the terrace.", "r²SCAN+rVV10": 0.5, "rev-vdW-DF2": 0.5, "RPBE": 0.56}, {"member": "Pt on Pt(111)", "note": "Its own record lists a doubt. It counts from a form of the surface 0.18 eV below the prepared one.", "r²SCAN+rVV10": 0.04, "rev-vdW-DF2": -0.25, "RPBE": -0.61}, {"member": "Re on Re(0001)", "note": "Its own record lists a doubt.", "r²SCAN+rVV10": 0.99, "rev-vdW-DF2": 0.87}, {"member": "Rh on Rh(111)", "note": "Its own record lists a doubt.", "r²SCAN+rVV10": 0.2, "rev-vdW-DF2": 0.21, "RPBE": 0.21}, {"member": "Ru on Ru(0001)", "note": "Its own record lists a doubt. It counts from a form of the surface 0.43 eV below the prepared one.", "r²SCAN+rVV10": 0.6, "rev-vdW-DF2": 0.46, "RPBE": 0.11}, {"member": "Ru on Ru(10-10)", "note": "Its own record lists a doubt.", "r²SCAN+rVV10": 0.04, "rev-vdW-DF2": -0.01, "RPBE": -0.04}, {"member": "W on W(110)", "note": "Its own record lists a doubt.", "r²SCAN+rVV10": 0.63, "rev-vdW-DF2": 0.5, "RPBE": 0.36}]}, {"quantity": "the desorption energy of the lowest adsorbed product found, in eV", "methods_and_checks": [{"for": ["Ir on Ir(111)", "Mo on Mo(110)", "Pt on Pt(111)", "Re on Re(0001)", "Ru on Ru(0001)", "W on W(110)"], "about": "Plane-wave PAW DFT on slabs in the DFT code, with no zero-point terms. A learned potential proposed the structures, r²SCAN+rVV10 converged them, and any other method is a single point on those. This sort of step hasn't been checked against measurements. In a related check of 14 measured bonds of H, O, Cl and I atoms to metals, r²SCAN+rVV10 overbound by a mean 12% (28% in the four with a halogen), where RPBE erred by 5%. RPBE has no dispersion term, so can put a state that dispersion binds, as it does a large adsorbed molecule, far too high. The methods' agreement is therefore also counted without it."}, {"for": ["Rh on Rh(111)", "Ru on Ru(10-10)"], "about": "Plane-wave PAW DFT on slabs in the DFT code, with no zero-point terms. A learned potential proposed the structures, r²SCAN+rVV10 converged them, and any other method is a single point on those. This sort of step hasn't been checked against measurements. In a related check of 14 measured bonds of H, O, Cl and I atoms to metals, r²SCAN+rVV10 overbound by a mean 12% (28% in the four with a halogen), where RPBE erred by 5%. The methods' agreement is therefore also counted without them."}], "members": [{"member": "Ir on Ir(111)", "note": "Its own record lists a doubt.", "r²SCAN+rVV10": 6.0, "rev-vdW-DF2": 5.99, "RPBE": 5.0}, {"member": "Mo on Mo(110)", "note": "Its own record lists a doubt. One of its adsorbed product's ligands still sits in a hollow of the terrace.", "r²SCAN+rVV10": 6.17, "rev-vdW-DF2": 6.35, "RPBE": 5.08}, {"member": "Pt on Pt(111)", "note": "Its own record lists a doubt.", "r²SCAN+rVV10": 4.13, "rev-vdW-DF2": 3.98, "RPBE": 3.13}, {"member": "Re on Re(0001)", "note": "Its own record lists a doubt.", "r²SCAN+rVV10": 6.32, "rev-vdW-DF2": 6.36, "RPBE": 5.34}, {"member": "Rh on Rh(111)", "note": "Its own record lists a doubt.", "r²SCAN+rVV10": 4.38, "rev-vdW-DF2": 4.22, "RPBE": 3.06}, {"member": "Ru on Ru(0001)", "note": "Its own record lists a doubt.", "r²SCAN+rVV10": 5.3, "rev-vdW-DF2": 5.6, "RPBE": 4.59}, {"member": "Ru on Ru(10-10)", "note": "Its own record lists a doubt.", "r²SCAN+rVV10": 6.14, "rev-vdW-DF2": 6.51, "RPBE": 5.22}, {"member": "W on W(110)", "note": "Its own record lists a doubt.", "r²SCAN+rVV10": 6.71, "rev-vdW-DF2": 6.39, "RPBE": 5.49}], "agreement": {"margin": 0.03, "all methods but RPBE": {"on_each_member's_sign": {"agree": 8, "disagree": 0}, "on_each_pair's_order": {"agree": 23, "disagree": 2, "too_close_to_tell": 3}}, "all methods": {"on_each_member's_sign": {"agree": 8, "disagree": 0}, "on_each_pair's_order": {"agree": 22, "disagree": 3, "too_close_to_tell": 3}}, "rev-vdW-DF2 against r²SCAN+rVV10": {"on_each_member's_sign": {"agree": 8, "disagree": 0}, "on_each_pair's_order": {"agree": 23, "disagree": 2, "too_close_to_tell": 3}, "mean_difference": 0.0312, "mean_absolute_difference_as_percent_of_the_mean_size": 3.4, "mean_absolute_difference_in_changes_between_members_as_percent_of_their_mean_size": 26.8}, "RPBE against r²SCAN+rVV10": {"on_each_member's_sign": {"agree": 8, "disagree": 0}, "on_each_pair's_order": {"agree": 26, "disagree": 1, "too_close_to_tell": 1}, "mean_difference": -1.03, "mean_absolute_difference_as_percent_of_the_mean_size": 18.3, "mean_absolute_difference_in_changes_between_members_as_percent_of_their_mean_size": 20.0}}}, {"quantity": "the reaction energy, to the product in the gas, in eV", "methods_and_checks": [{"for": ["Ir on Ir(111)", "Mo on Mo(110)", "Pt on Pt(111)", "Re on Re(0001)", "Ru on Ru(0001)", "W on W(110)"], "about": "Plane-wave PAW DFT on slabs in the DFT code, with no zero-point terms. A learned potential proposed the structures, r²SCAN+rVV10 converged them, and any other method is a single point on those. This sort of step hasn't been checked against measurements. In a related check of 14 measured bonds of H, O, Cl and I atoms to metals, r²SCAN+rVV10 overbound by a mean 12% (28% in the four with a halogen), where RPBE erred by 5%. RPBE has no dispersion term, so can put a state that dispersion binds, as it does a large adsorbed molecule, far too high. The methods' agreement is therefore also counted without it."}, {"for": ["Rh on Rh(111)", "Ru on Ru(10-10)"], "about": "Plane-wave PAW DFT on slabs in the DFT code, with no zero-point terms. A learned potential proposed the structures, r²SCAN+rVV10 converged them, and any other method is a single point on those. This sort of step hasn't been checked against measurements. In a related check of 14 measured bonds of H, O, Cl and I atoms to metals, r²SCAN+rVV10 overbound by a mean 12% (28% in the four with a halogen), where RPBE erred by 5%. The methods' agreement is therefore also counted without them."}], "members": [{"member": "Ir on Ir(111)", "note": "Its own record lists a doubt.", "r²SCAN+rVV10": 4.81, "rev-vdW-DF2": 4.78, "RPBE": 3.5}, {"member": "Mo on Mo(110)", "note": "Its own record lists a doubt. One of its adsorbed product's ligands still sits in a hollow of the terrace.", "r²SCAN+rVV10": 6.67, "rev-vdW-DF2": 6.85, "RPBE": 5.63}, {"member": "Pt on Pt(111)", "note": "Its own record lists a doubt. It counts from a form of the surface 0.18 eV below the prepared one.", "r²SCAN+rVV10": 4.17, "rev-vdW-DF2": 3.73, "RPBE": 2.52}, {"member": "Re on Re(0001)", "note": "Its own record lists a doubt.", "r²SCAN+rVV10": 7.31, "rev-vdW-DF2": 7.23, "RPBE": 6.03}, {"member": "Rh on Rh(111)", "note": "Its own record lists a doubt.", "r²SCAN+rVV10": 4.58, "rev-vdW-DF2": 4.43, "RPBE": 3.27}, {"member": "Ru on Ru(0001)", "note": "Its own record lists a doubt. It counts from a form of the surface 0.43 eV below the prepared one.", "r²SCAN+rVV10": 5.89, "rev-vdW-DF2": 6.06, "RPBE": 4.7}, {"member": "Ru on Ru(10-10)", "note": "Its own record lists a doubt.", "r²SCAN+rVV10": 6.18, "rev-vdW-DF2": 6.5, "RPBE": 5.18}, {"member": "W on W(110)", "note": "Its own record lists a doubt.", "r²SCAN+rVV10": 7.34, "rev-vdW-DF2": 6.89, "RPBE": 5.85}], "agreement": {"margin": 0.03, "all methods but RPBE": {"on_each_member's_sign": {"agree": 8, "disagree": 0}, "on_each_pair's_order": {"agree": 27, "disagree": 0, "too_close_to_tell": 1}}, "all methods": {"on_each_member's_sign": {"agree": 8, "disagree": 0}, "on_each_pair's_order": {"agree": 27, "disagree": 0, "too_close_to_tell": 1}}, "rev-vdW-DF2 against r²SCAN+rVV10": {"on_each_member's_sign": {"agree": 8, "disagree": 0}, "on_each_pair's_order": {"agree": 27, "disagree": 0, "too_close_to_tell": 1}, "mean_difference": -0.06, "mean_absolute_difference_as_percent_of_the_mean_size": 3.9, "mean_absolute_difference_in_changes_between_members_as_percent_of_their_mean_size": 22.8}, "RPBE against r²SCAN+rVV10": {"on_each_member's_sign": {"agree": 8, "disagree": 0}, "on_each_pair's_order": {"agree": 27, "disagree": 0, "too_close_to_tell": 1}, "mean_difference": -1.28, "mean_absolute_difference_as_percent_of_the_mean_size": 21.9, "mean_absolute_difference_in_changes_between_members_as_percent_of_their_mean_size": 17.2}}}]}